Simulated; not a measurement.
{"formula": "LaNi3Ga4", "space_group": "P4/mmm", "property": "plasma frequency and Fermi velocity", "method": {"name": "r²SCAN", "program": "The DFT code and BoltzTraP2 26.3.1", "known_error": "In our tests on 28 metals, its plasma frequencies missed the measured ones by 13% in the median and were mostly too high, most of all in the magnets Fe and FeSn, at 1.7 and 2.6 times the measured."}, "notes": ["BoltzTraP2 interpolated the bands from 160 irreducible k-points. The sums over the Fermi surface are at 300 K, without spin–orbit coupling. The plasma frequency is Drude's, unscreened. All electrons are taken to have one mean free path λ, which isn't calculated. Correlations that make electrons heavier are left out."], "structure": {"cell": {"a": 4.062, "c": 7.916}, "sites": [["La", "1a", 0, 0, 0], ["Ni", "1b", 0, 0, 0.5], ["Ni", "2h", 0.5, 0.5, 0.1525], ["Ga", "4i", 0, 0.5, 0.3292]], "relaxed_in": "r²SCAN", "starting_structure": "a calculated one from the Alexandria database"}, "values": {"plasma_frequency_eV": 5.24, "rms_fermi_velocity_1e5_m_per_s": 5.44, "resistivity_times_mean_free_path_1e-16_ohm_m2": 10.1, "lowest_plasma_frequency_eV": 3.53, "highest_plasma_frequency_eV": 5.91, "resistivity_times_mean_free_path_along_best_axis_1e-16_ohm_m2": 8.15, "resistivity_times_mean_free_path_along_worst_axis_1e-16_ohm_m2": 19.9}, "ground_state": {"method": "r²SCAN", "program": "dft", "energy_above_hull_meV_per_atom": 106, "magnetic_order": "none"}, "notes_on_the_results": {"notes": ["The plasma frequency is 5.91 eV in the ab plane and 3.53 along c, with a root mean square of 5.24. On their own k-mesh, these sums have 0.58 states per eV and atom at the Fermi level.", "The resistivity times λ is 8.15 × 10⁻¹⁶ Ω m² in the ab plane and 19.9 along c, with a harmonic mean of 10.1."]}, "run_times": {"this_property": ["r²SCAN single point with band energies, 2 runs (8 atoms, 384 k-points): 15 s (bands at 65 k-points) and 17 s (bands at 160 k-points) on 4 vCPUs (AMD EPYC).", "r²SCAN single point with band energies (8 atoms, 384 k-points, bands at 320 k-points): 11 s on 16 vCPUs (AMD EPYC).", "BoltzTraP2, band interpolation and Boltzmann transport, 2 runs (8 atoms, 7 bands): 6 s (65 irreducible k-points) and 6 s (160 irreducible k-points) on 4 vCPUs (AMD EPYC).", "Together these used 5.9 vCPU-minutes."]}}